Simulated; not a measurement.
{"formula": "YRhTe", "space_group": "F-43m", "property": "Seebeck coefficient against doping and temperature", "of": {"carriers": "holes"}, "method": {"name": "Boltzmann equation at a constant relaxation time, on r²SCAN's bands with spin–orbit coupling", "program": "The DFT code and BoltzTraP2 26.3.1", "known_error": "In our tests on 18 doped crystals with gaps under 1 eV in r²SCAN, it missed 76 measured coefficients by 24 μV/K in the median, and nine in ten by under 100."}, "notes": ["BoltzTraP2 interpolated the bands from 97 k-points that symmetry leaves distinct, and misses further points near the edges by about 1 meV.", "Each mass is that of one parabolic band with as many holes and the same conductivity or Seebeck coefficient. Those are of the holes alone, and count the undoped crystal's own among them.", "While one sign of carrier conducts, the coefficient depends on how the relaxation time changes with energy, and not on its length. The second set of values has scattering in proportion to the density of states, which in doped crystals missed measurements by more, nearly always falling short, and sometimes had the wrong sign.", "Doping only moves the Fermi level in the static crystal's bands, which is crude at 10²¹ per cm³. Phonon drag and polarons are left out, and whether the crystal can be so doped or so heated isn't calculated."], "caution": "Some of these results are doubtful; see the notes after them.", "values": {"net_doping_per_cm3": [1e+18, 1e+19, 1e+20, 1e+21], "seebeck_coefficient_microvolt_per_K": {"300 K": [374, 192, 74, 30], "600 K": [483, 300, 143, 60], "900 K": [201, 358, 201, 90]}, "seebeck_coefficient_with_scattering_by_density_of_states_microvolt_per_K": {"300 K": [302, 125, 23, 5], "600 K": [390, 213, 63, 9], "900 K": [139, 259, 105, 15]}, "conductivity_over_relaxation_time_1e18_per_ohm_m_s": {"300 K": [0.12, 1.1, 8.7, 55], "600 K": [0.098, 0.94, 8.1, 54], "900 K": [0.22, 0.83, 7.3, 51]}, "undoped_seebeck_coefficient_microvolt_per_K": {"300 K": 73, "600 K": 89, "900 K": 52}, "undoped_seebeck_coefficient_with_scattering_by_density_of_states_microvolt_per_K": {"300 K": -414, "600 K": -89, "900 K": 32}, "undoped_conductivity_over_relaxation_time_1e18_per_ohm_m_s": {"300 K": 2.6e-05, "600 K": 0.015, "900 K": 0.2}, "undoped_carriers_of_each_sign_per_cm3": {"300 K": 110000000000000.0, "600 K": 8.9e+16, "900 K": 1.4e+18}, "fermi_level_below_the_valence_band_top_eV": {"300 K": [-0.04, 0.03, 0.15, 0.44], "600 K": [-0.16, -0.03, 0.13, 0.43], "900 K": [-0.25, -0.12, 0.08, 0.41]}, "conductivity_mass_in_electron_masses": {"300 K": [0.24, 0.25, 0.32, 0.51], "600 K": [0.29, 0.3, 0.35, 0.52], "900 K": [0.35, 0.35, 0.39, 0.55]}, "seebeck_mass_in_electron_masses": {"300 K": [0.39, 0.42, 0.55, 1.0], "600 K": [0.5, 0.51, 0.62, 1.0], "900 K": [0.61, 0.62, 0.7, 1.1]}, "highest_power_factor_over_relaxation_time_1e10_W_per_m_K2_s": {"300 K": 5.3, "600 K": 20, "900 K": 41}, "doping_at_that_power_factor_per_cm3": {"300 K": 6e+20, "600 K": 6e+20, "900 K": 1e+21}, "seebeck_coefficient_at_that_power_factor_microvolt_per_K": {"300 K": 39, "600 K": 73, "900 K": 90}, "with_a_coefficient_of_at_least_100_microvolt_per_K": {"highest_power_factor_over_relaxation_time_1e10_W_per_m_K2_s": {"300 K": 4.8, "600 K": 19, "900 K": 41}, "doping_at_that_power_factor_per_cm3": {"300 K": 5e+19, "600 K": 3e+20, "900 K": 7e+20}, "seebeck_coefficient_at_that_power_factor_microvolt_per_K": {"300 K": 102, "600 K": 101, "900 K": 100}}, "gap_of_these_bands_eV": 0.54}, "structure": {"cell": {"a": 6.501}, "sites": [["Y", "4a", 0, 0, 0], ["Rh", "4c", 0.25, 0.25, 0.25], ["Te", "4b", 0.5, 0.5, 0.5]], "relaxed_in": "r²SCAN", "starting_structure": "a calculated one from the Alexandria database"}, "ground_state": {"method": "r²SCAN", "program": "dft", "energy_above_hull_meV_per_atom": 0, "magnetic_order": "none"}, "notes_on_the_results": {"notes": ["The undoped crystal's own electrons and holes change the coefficient by 10 μV/K or more up to 10¹⁹ per cm³ at 900 K, and the second set's often at heavier doping and lower temperature too. Those values hang on the gap, and on giving electrons and holes the same relaxation time. r²SCAN usually makes a gap too narrow. HSE06 gives these bands a gap of 0.79 eV.", "The bands have a gap of 0.54 eV, against a gap of 0.61 eV without spin–orbit coupling.", "Within 0.3 eV of their top, the valence bands have maxima at Γ (one valley, shared by 2 bands) and at Γ (one valley, 0.26 eV lower).", "The undoped values hang on the gap, and the coefficient above all on the assumption that electrons and holes have the same relaxation time. At 300 and 600 K the two sets disagree even in its sign, so the bands alone don't settle it. At 300 and 600 K they hold only for a perfect crystal, since a real one's defects can outnumber so few carriers. At 300 K the coefficient can be tens of μV/K off, since the sums count no state over 18 kT from the Fermi level.", "The highest power factor is sought among the dopings of 10¹⁷ to 10²¹ per cm³ that give the coefficient the carriers' own sign, and leave the Fermi level within 0.5 eV of the gap. At 900 K it is still rising at one of those limits. At 300, 600 and 900 K its coefficient is under 100 μV/K in size, so the carriers' own conduction of heat would leave a poor thermoelectric.", "The remaining notes are on the crystal's structure and ground state.", "Without spin–orbit coupling, a narrow gap in r²SCAN of a compound of Sb, Te, Hg or Tl can be too wide as well as too narrow."]}, "run_times": {"this_property": ["r²SCAN+SOC single point with band energies, 4 runs (3 atoms, 7×7×7 k-mesh): from 7 s (bands at 29 k-points) to 19 s (bands at 11 k-points) on 4 vCPUs, summing to 60 s.", "BoltzTraP2, band interpolation and Boltzmann transport (3 atoms, 14 bands, 97 irreducible k-points): 20 s on 4 vCPUs (AMD EPYC).", "BoltzTraP2, band interpolation and search for valleys (3 atoms, 14 bands, 97 irreducible k-points): 22 s on 4 vCPUs (AMD EPYC).", "Together these used 6.8 vCPU-minutes."]}}